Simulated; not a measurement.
{"formula": "ZrPtAl2", "space_group": "Pnma", "property": "orbital make-up of the electronic states", "method": {"name": "r²SCAN, with Löwdin's projections of the states", "program": "our DFT code", "known_error": "In our tests on 61 crystals, our DFT code and VASP agreed within 0.05 eV on a centre and 1 point on a share nine times in ten, but another choice of orbitals often changes a share by 10 to 60% of itself, and typically moves a centre by 0.1 eV, or by 0.3 for an early metal's d and 0.7 for a metal's p."}, "notes": ["Our DFT code projects the states on free atoms' orbitals, made orthogonal by Löwdin's method, and our own script averages over energy, so counts and shares are approximate.", "A shell's centre is the mean energy of the middle 80% of its filled states, over all its element's atoms, and its marks are the means around their 10% and 90% points. Its count includes its share of the bonds, so a formally empty shell has one too.", "Energies are from the Fermi level, and states are counted down to −12 eV, or −17 for Zr 4d and Al 3p. A shell may have gaps between its marks, so its centre is a mean and needn't be a level. Weight in a distant band can pull a mark far out, and the centre too.", "Densities of states are of both spins, and are converged to about 5%, except beside narrow peaks and in dips. Those at the Fermi level are averaged over about 0.1 eV, so beside a steep edge they take in its tail.", "The rest of the states lies in shells that aren't named, such as most elements' outer s, or in no orbital, as between the atoms. Most metals' empty p shells aren't projected on, so their neighbours' counts and shares take in part of that weight.", "These states are calculated without spin–orbit coupling, which would split Pt 5d."], "caution": "The crystal's structure or ground state is in some doubt; see the notes after the results.", "values": {"filled_shells": {"Zr 4d": {"electrons_per_atom": 3.1, "centre_eV": -2.44, "lower_mark_eV": -6.1, "upper_mark_eV": -0.6}, "Pt 5d": {"electrons_per_atom": 9.0, "centre_eV": -4.43, "lower_mark_eV": -6.0, "upper_mark_eV": -2.5}, "Al 3p": {"electrons_per_atom": 2.3, "centre_eV": -3.7, "lower_mark_eV": -7.5, "upper_mark_eV": -1.1}}, "states_at_the_fermi_level_per_eV_per_atom": 0.14, "mean_states_per_eV_per_atom_in_ranges_from_the_fermi_level": {"−1.5 to 0 eV": 0.45, "−0.3 to 0 eV": 0.16, "0 to 0.3 eV": 0.24, "0 to 1.5 eV": 0.54}, "shares_at_the_fermi_level_percent": {"Zr 4d": 59, "Al 3p": 21, "Pt 5d": 10, "the rest": 11}, "states_at_the_fermi_level_per_eV_per_atom_of_its_element": {"Zr 4d": 0.34, "Pt 5d": 0.058, "Al 3p": 0.059}}, "structure": {"cell": {"a": 6.495, "b": 4.177, "c": 9.952}, "sites": [["Zr", "4c", 0.2436, 0.25, 0.1739], ["Pt", "4c", 0.433, 0.25, 0.9026], ["Al", "4c", 0.061, 0.25, 0.8363], ["Al", "4c", 0.2748, 0.25, 0.4633]], "relaxed_in": "r²SCAN", "starting_structure": "a calculated one from the Alexandria database"}, "ground_state": {"method": "r²SCAN", "program": "our DFT code", "energy_above_hull_meV_per_atom": 79, "magnetic_order": "none"}, "notes_on_the_results": {"notes": ["Within 1.5 eV of the Fermi level the density of states, per eV and atom and averaged over about 0.1 eV, is highest (0.91) at +1.10 eV. Within 1.5 eV of the Fermi level it is lowest (0.12) at −0.05 eV.", "The remaining notes are on the crystal's structure and ground state.", "Another structure of this formula, one from OQMD in space group Cmcm, lies 50 meV per atom below the crystal."]}, "run_times": {"this_property": ["Our DFT code, r²SCAN single point with density of states (16 atoms, 216 k-points, 1,120-point k-mesh for the density of states): 27 s on 16 vCPUs (AMD EPYC)."]}}